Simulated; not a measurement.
{"formula": "AlTe", "space_group": "Fmm2", "property": "relaxed structure and formation energy", "method": {"name": "r²SCAN+rVV10", "program": "dft", "known_error": "On layered crystals in our tests, it missed measured formation enthalpies by 0.08 eV per atom and volumes by 1.9% on average. Its competing phases and elements may have used any of our builds. Put on one zero, their energies agreed within 0.13 meV per atom in nine of ten, but about one magnetic run in fifty ended in another state."}, "notes": ["A learned potential took the relaxation's first steps, and DFT finished it. No distortion of lower symmetry was looked for, except any that an order of spins or orbitals brings, so the crystal may be unstable against one.", "The values with spin–orbit coupling rest on a further run, with no atom moved. All the others leave it out.", "The hull is built from a list of measured and predicted phases of these elements, in the same method. Most of those were relaxed by a learned potential and then loosely by DFT, which in a few left the potential's cell as it was.", "The formation energy is relative to fcc Al and trigonal Te.", "Without spin–orbit coupling, a narrow gap in r²SCAN+rVV10 of a compound of Sb, Te, Hg or Tl can be too wide as well as too narrow."], "caution": "Some of these results are doubtful; see the notes after them.", "structure": {"cell": {"a": 4.092, "b": 17.608, "c": 7.044}, "sites": [["Al", "8c", 0, 0.0728, 0], ["Te", "8c", 0, 0.1448, 0.3341]], "relaxed_in": "r²SCAN+rVV10", "before_relaxation": {"source": "a calculated one from the Alexandria database", "space_group": "C2", "cell": {"a": 4.119, "b": 7.129, "c": 9.745, "beta": 101.81}, "sites": [["Al", "4c", 0.0651, 0, 0.1349], ["Te", "4c", 0.1301, 0.3334, 0.2693]]}}, "values": {"formation_energy_eV_per_atom": -0.436, "energy_above_hull_meV_per_atom": 6, "cohesive_energy_eV_per_atom": 3.56, "band_gap_eV": 1.15, "gap_is_direct": false, "least_direct_gap_eV": 2.26, "density_g_per_cm3": 4.05, "volume_Å3_per_atom": 31.72, "magnetic_order": "none", "formation_energy_with_spin_orbit_eV_per_atom": -0.426, "band_gap_with_spin_orbit_eV": 1.08, "least_direct_gap_with_spin_orbit_eV": 2.2, "dimensions_of_bonding": 2, "is_polar": true, "nearest_neighbours_Å": {"Al–Al": 2.56, "Al–Te": 2.67}, "neighbours": {"Al": "1 Al at 2.56 Å and 3 Te (1 at 2.67 and 2 at 2.68 Å) [AlTe₃, with angles of 99 and 100°]", "Te": "3 Al (1 at 2.67 and 2 at 2.68 Å)"}, "lowest_mixture_of_other_formulas": [{"formula": "Al7Te10", "space_group": "R32", "share_of_atoms": 0.85, "formation_energy_eV_per_atom": -0.52, "structure_is_from": "the Materials Project"}, {"formula": "Al", "share_of_atoms": 0.15}], "energy_above_that_mixture_meV_per_atom": 6}, "notes_on_the_results": {"notes": ["In a separate calculation of its elastic constants at 0 K, a strain lowered the structure's energy, so it came out mechanically unstable. These values are for it undistorted.", "The crystal's relaxation began in space group C2 with 4 atoms in the primitive cell, and ended within 0.03 Å of the higher symmetry of space group Fmm2.", "Through its 3 Te, Al shares corners with 6 Al (Al–Te–Al 99 to 100°).", "The strongest bonds, judged by their lengths, form layers, and the shortest contact between those is Te–Te at 4.23 Å.", "Another structure of this formula, one built by analogy with a form of GaTe, in space group C2/m, lies 3 meV per atom below the crystal, which counts as a tie, and has nearly the same volume.", "No moments survive from a start with parallel spins.", "The band gap is indirect, from the zone-boundary point k = (0, 1, 0) to the zone-boundary point k = (0, 0, 1). The least direct gap lies at the zone-boundary point k = (0, 1, 0). Here k is in the reciprocal axes of the conventional cell."]}, "run_times": {"relaxation_and_ground_state": ["The learned potential PET-MAD, first guess at the structure, which DFT may not use (4 atoms): 13 s on 4 vCPUs (AMD EPYC).", "r²SCAN+rVV10 single point, 2 runs (4 atoms): 7 s (75 k-points) and 11 s (72 k-points, spin-polarised) on 4 vCPUs (AMD EPYC).", "r²SCAN+rVV10 relaxation (4 atoms, 72 k-points, 7 steps): 18 s on 4 vCPUs (AMD EPYC).", "r²SCAN+rVV10 relaxation (4 atoms, 324 k-points, 6 steps): 10 s on 16 vCPUs (AMD EPYC).", "r²SCAN+rVV10 single point with band energies, 2 runs (4 atoms, 80 k-points): 8 s (bands at 17 k-points) and 10 s (bands at 89 k-points) on 4 vCPUs (AMD EPYC).", "r²SCAN+rVV10+SOC single point with band energies (4 atoms, 75 k-points, bands at 10 k-points): 10 s on 4 vCPUs (AMD EPYC).", "Together these used 7.8 vCPU-minutes."]}}